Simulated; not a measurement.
{"series": "A film of polar (Pca2₁) HfO₂ (001), 8 cation planes thick, at the polar bulk's lattice, between Ti-ended TiN(111) electrodes", "what_changes": "the amount of O at the top face", "about": "These values are gathered from the members' own records, and the series may have further members that aren't given here. A pair of members is compared in the methods that have both. The methods disagree on it if two put it in opposite orders, each by more than any stated margin, and it's otherwise too close to tell if one is within that margin. Signs are counted likewise. A percentage is null where the mean size is within the margin. Agreement between methods doesn't show that they're right.", "quantities": [{"quantity": "the electron barrier at the top electrode, with the polarisation pointing towards it, with HSE06's band edges, in eV", "methods_and_checks": ["Each is a shorted, periodic stack at 0 K, relaxed in r²SCAN+rVV10 in VASP from one domain, with interfaces that the learned potential PET-MAD proposed. The other methods are single points on that structure. The electrodes are strained onto the film, by amounts and in cells that can differ between members. An alloy is one ordered arrangement. A stack with an electrode of pure Fe, Co or Ni has collinear spin, and any other has no spin, even if it's magnetic. A barrier is the distance from the Fermi level to the film's band edge, extrapolated to its outermost cations along the straight line of the electrostatic potential at its middle's atoms, whose slope is the field. In a polar (001) fluorite that line is fitted with a tail from each face, which falls to 31% a plane, so its field is the one that the middle would have without the faces' distortions. The values with HSE06's edges are r²SCAN+rVV10's, moved by HSE06's shift of the edge in the film's bulk, so for one bulk their changes are r²SCAN+rVV10's own. These ideal interfaces miss our marks against measured ones, which are rough, oxidised and full of defects. Our 52 barriers with HSE06's edges are a mean of 0.6 eV (28%) off, counting three that we couldn't calculate as wholly wrong, and their changes between electrodes 0.47 eV (94%), with 71% of signs right. In GaN the Fermi level always came out too near the valence band, by up to 1.2 eV. In our own tests, HSE06 in the whole stack differed from its edges alone by a mean of 0.15 eV, and by up to 0.7 (25%). An electrode twice as thick moved two stacks' barriers by up to 0.07 eV (3%), and Quantum ESPRESSO matched VASP's PBEsol barriers to a mean of 0.01 eV (under 1%). Faces of nearly the same energy can have very different barriers, and the search can miss a lower one. Between HfO₂, Hf₀.₅Zr₀.₅O₂ and ZrO₂ on one electrode, beyond the usual shift between those films, 30% of the barriers differed by over 0.25 eV (14% of their mean), and the worst by 2.5 eV, which can reverse the change on switching. So such a difference may come from the face that was found, and not from the film or electrode."], "members": [{"member": "1 O removed for each outermost cation", "note": "The film is reconstructed at the face that the polarisation points towards, which can move a barrier by several tenths of an eV. It has doubts on spin and a barrier that electrons in the film probably pin.", "HSE06's edges on r²SCAN+rVV10's line-up": 0.73}, {"member": "1/2 O removed for each outermost cation", "note": "The film is reconstructed at the face that the polarisation points towards, which can move a barrier by several tenths of an eV. It has doubts on spin and a barrier that electrons in the film probably pin.", "HSE06's edges on r²SCAN+rVV10's line-up": 0.77}, {"member": "no change", "HSE06's edges on r²SCAN+rVV10's line-up": 1.69}, {"member": "1/2 O added for each outermost cation", "note": "The film is reconstructed at the face that the polarisation points towards, which can move a barrier by several tenths of an eV.", "HSE06's edges on r²SCAN+rVV10's line-up": 1.29}, {"member": "1 O added for each outermost cation", "HSE06's edges on r²SCAN+rVV10's line-up": 1.24}]}, {"quantity": "the electron barrier at the top electrode, with the polarisation pointing towards it, in eV", "methods_and_checks": ["Each is a shorted, periodic stack at 0 K, relaxed in r²SCAN+rVV10 in VASP from one domain, with interfaces that the learned potential PET-MAD proposed. The other methods are single points on that structure. The electrodes are strained onto the film, by amounts and in cells that can differ between members. An alloy is one ordered arrangement. A stack with an electrode of pure Fe, Co or Ni has collinear spin, and any other has no spin, even if it's magnetic. A barrier is the distance from the Fermi level to the film's band edge, extrapolated to its outermost cations along the straight line of the electrostatic potential at its middle's atoms, whose slope is the field. In a polar (001) fluorite that line is fitted with a tail from each face, which falls to 31% a plane, so its field is the one that the middle would have without the faces' distortions. These ideal interfaces miss our marks against measured ones, which are rough, oxidised and full of defects. Our 52 barriers with HSE06's edges are a mean of 0.6 eV (28%) off, counting three that we couldn't calculate as wholly wrong, and their changes between electrodes 0.47 eV (94%), with 71% of signs right. In GaN the Fermi level always came out too near the valence band, by up to 1.2 eV. In our own tests, HSE06 in the whole stack differed from its edges alone by a mean of 0.15 eV, and by up to 0.7 (25%). An electrode twice as thick moved two stacks' barriers by up to 0.07 eV (3%), and Quantum ESPRESSO matched VASP's PBEsol barriers to a mean of 0.01 eV (under 1%). Faces of nearly the same energy can have very different barriers, and the search can miss a lower one. Between HfO₂, Hf₀.₅Zr₀.₅O₂ and ZrO₂ on one electrode, beyond the usual shift between those films, 30% of the barriers differed by over 0.25 eV (14% of their mean), and the worst by 2.5 eV, which can reverse the change on switching. So such a difference may come from the face that was found, and not from the film or electrode."], "members": [{"member": "1 O removed for each outermost cation", "note": "The film is reconstructed at the face that the polarisation points towards, which can move a barrier by several tenths of an eV. It has doubts on spin and a barrier that electrons in the film probably pin.", "r²SCAN+rVV10": 0.31, "PBEsol": 0.32, "LDA": 0.31, "RPBE": 0.32, "TASK": 0.38}, {"member": "1/2 O removed for each outermost cation", "note": "The film is reconstructed at the face that the polarisation points towards, which can move a barrier by several tenths of an eV. It has doubts on spin and a barrier that electrons in the film probably pin.", "r²SCAN+rVV10": 0.35, "PBEsol": 0.35, "LDA": 0.34, "RPBE": 0.35, "TASK": 0.39}, {"member": "no change", "r²SCAN+rVV10": 1.26, "PBEsol": 1.1, "LDA": 1.04, "RPBE": 1.19, "TASK": 1.64}, {"member": "1/2 O added for each outermost cation", "note": "The film is reconstructed at the face that the polarisation points towards, which can move a barrier by several tenths of an eV.", "r²SCAN+rVV10": 0.87, "PBEsol": 0.78, "LDA": 0.74, "RPBE": 0.84, "TASK": 1.14}, {"member": "1 O added for each outermost cation", "r²SCAN+rVV10": 0.82, "PBEsol": 0.74, "LDA": 0.7, "RPBE": 0.81, "TASK": 1.12}], "agreement": {"margin": 0.05, "all methods": {"on_each_member's_sign": {"agree": 5, "disagree": 0}, "on_each_pair's_order": {"agree": 8, "disagree": 0, "too_close_to_tell": 2}}, "PBEsol against r²SCAN+rVV10": {"on_each_member's_sign": {"agree": 5, "disagree": 0}, "on_each_pair's_order": {"agree": 8, "disagree": 0, "too_close_to_tell": 2}, "mean_difference": -0.064, "mean_absolute_difference_as_percent_of_the_mean_size": 9.4, "mean_absolute_difference_in_changes_between_members_as_percent_of_their_mean_size": 17.8}, "LDA against r²SCAN+rVV10": {"on_each_member's_sign": {"agree": 5, "disagree": 0}, "on_each_pair's_order": {"agree": 8, "disagree": 0, "too_close_to_tell": 2}, "mean_difference": -0.096, "mean_absolute_difference_as_percent_of_the_mean_size": 13.3, "mean_absolute_difference_in_changes_between_members_as_percent_of_their_mean_size": 23.1}, "RPBE against r²SCAN+rVV10": {"on_each_member's_sign": {"agree": 5, "disagree": 0}, "on_each_pair's_order": {"agree": 8, "disagree": 0, "too_close_to_tell": 2}, "mean_difference": -0.02, "mean_absolute_difference_as_percent_of_the_mean_size": 3.3, "mean_absolute_difference_in_changes_between_members_as_percent_of_their_mean_size": 7.9}, "TASK against r²SCAN+rVV10": {"on_each_member's_sign": {"agree": 5, "disagree": 0}, "on_each_pair's_order": {"agree": 8, "disagree": 0, "too_close_to_tell": 2}, "mean_difference": 0.212, "mean_absolute_difference_as_percent_of_the_mean_size": 29.4, "mean_absolute_difference_in_changes_between_members_as_percent_of_their_mean_size": 37.6}}}, {"quantity": "the electron barrier at the top electrode, with the polarisation pointing away from it, with HSE06's band edges, in eV", "methods_and_checks": ["Each is a shorted, periodic stack at 0 K, relaxed in r²SCAN+rVV10 in VASP from one domain, with interfaces that the learned potential PET-MAD proposed. The other methods are single points on that structure. The electrodes are strained onto the film, by amounts and in cells that can differ between members. An alloy is one ordered arrangement. A stack with an electrode of pure Fe, Co or Ni has collinear spin, and any other has no spin, even if it's magnetic. A barrier is the distance from the Fermi level to the film's band edge, extrapolated to its outermost cations along the straight line of the electrostatic potential at its middle's atoms, whose slope is the field. In a polar (001) fluorite that line is fitted with a tail from each face, which falls to 31% a plane, so its field is the one that the middle would have without the faces' distortions. The values with HSE06's edges are r²SCAN+rVV10's, moved by HSE06's shift of the edge in the film's bulk, so for one bulk their changes are r²SCAN+rVV10's own. These ideal interfaces miss our marks against measured ones, which are rough, oxidised and full of defects. Our 52 barriers with HSE06's edges are a mean of 0.6 eV (28%) off, counting three that we couldn't calculate as wholly wrong, and their changes between electrodes 0.47 eV (94%), with 71% of signs right. In GaN the Fermi level always came out too near the valence band, by up to 1.2 eV. In our own tests, HSE06 in the whole stack differed from its edges alone by a mean of 0.15 eV, and by up to 0.7 (25%). An electrode twice as thick moved two stacks' barriers by up to 0.07 eV (3%), and Quantum ESPRESSO matched VASP's PBEsol barriers to a mean of 0.01 eV (under 1%). Faces of nearly the same energy can have very different barriers, and the search can miss a lower one. Between HfO₂, Hf₀.₅Zr₀.₅O₂ and ZrO₂ on one electrode, beyond the usual shift between those films, 30% of the barriers differed by over 0.25 eV (14% of their mean), and the worst by 2.5 eV, which can reverse the change on switching. So such a difference may come from the face that was found, and not from the film or electrode."], "members": [{"member": "1 O removed for each outermost cation", "note": "The film is reconstructed at the face that the polarisation points towards, which can move a barrier by several tenths of an eV. It has doubts on spin and a barrier that electrons in the film probably pin.", "HSE06's edges on r²SCAN+rVV10's line-up": 1.79}, {"member": "1/2 O removed for each outermost cation", "note": "The film is reconstructed at the face that the polarisation points towards, which can move a barrier by several tenths of an eV. It has doubts on spin and a barrier that electrons in the film probably pin.", "HSE06's edges on r²SCAN+rVV10's line-up": 1.68}, {"member": "no change", "HSE06's edges on r²SCAN+rVV10's line-up": 1.57}, {"member": "1/2 O added for each outermost cation", "note": "The film is reconstructed at the face that the polarisation points towards, which can move a barrier by several tenths of an eV.", "HSE06's edges on r²SCAN+rVV10's line-up": 1.4}, {"member": "1 O added for each outermost cation", "HSE06's edges on r²SCAN+rVV10's line-up": 1.97}]}, {"quantity": "the electron barrier at the top electrode, with the polarisation pointing away from it, in eV", "methods_and_checks": ["Each is a shorted, periodic stack at 0 K, relaxed in r²SCAN+rVV10 in VASP from one domain, with interfaces that the learned potential PET-MAD proposed. The other methods are single points on that structure. The electrodes are strained onto the film, by amounts and in cells that can differ between members. An alloy is one ordered arrangement. A stack with an electrode of pure Fe, Co or Ni has collinear spin, and any other has no spin, even if it's magnetic. A barrier is the distance from the Fermi level to the film's band edge, extrapolated to its outermost cations along the straight line of the electrostatic potential at its middle's atoms, whose slope is the field. In a polar (001) fluorite that line is fitted with a tail from each face, which falls to 31% a plane, so its field is the one that the middle would have without the faces' distortions. These ideal interfaces miss our marks against measured ones, which are rough, oxidised and full of defects. Our 52 barriers with HSE06's edges are a mean of 0.6 eV (28%) off, counting three that we couldn't calculate as wholly wrong, and their changes between electrodes 0.47 eV (94%), with 71% of signs right. In GaN the Fermi level always came out too near the valence band, by up to 1.2 eV. In our own tests, HSE06 in the whole stack differed from its edges alone by a mean of 0.15 eV, and by up to 0.7 (25%). An electrode twice as thick moved two stacks' barriers by up to 0.07 eV (3%), and Quantum ESPRESSO matched VASP's PBEsol barriers to a mean of 0.01 eV (under 1%). Faces of nearly the same energy can have very different barriers, and the search can miss a lower one. Between HfO₂, Hf₀.₅Zr₀.₅O₂ and ZrO₂ on one electrode, beyond the usual shift between those films, 30% of the barriers differed by over 0.25 eV (14% of their mean), and the worst by 2.5 eV, which can reverse the change on switching. So such a difference may come from the face that was found, and not from the film or electrode."], "members": [{"member": "1 O removed for each outermost cation", "note": "The film is reconstructed at the face that the polarisation points towards, which can move a barrier by several tenths of an eV. It has doubts on spin and a barrier that electrons in the film probably pin.", "r²SCAN+rVV10": 1.37, "PBEsol": 1.12, "LDA": 1.05, "RPBE": 1.24, "TASK": 1.78}, {"member": "1/2 O removed for each outermost cation", "note": "The film is reconstructed at the face that the polarisation points towards, which can move a barrier by several tenths of an eV. It has doubts on spin and a barrier that electrons in the film probably pin.", "r²SCAN+rVV10": 1.25, "PBEsol": 1.03, "LDA": 0.96, "RPBE": 1.14, "TASK": 1.66}, {"member": "no change", "r²SCAN+rVV10": 1.14, "PBEsol": 0.97, "LDA": 0.9, "RPBE": 1.06, "TASK": 1.53}, {"member": "1/2 O added for each outermost cation", "note": "The film is reconstructed at the face that the polarisation points towards, which can move a barrier by several tenths of an eV.", "r²SCAN+rVV10": 0.98, "PBEsol": 0.83, "LDA": 0.79, "RPBE": 0.93, "TASK": 1.34}, {"member": "1 O added for each outermost cation", "r²SCAN+rVV10": 1.54, "PBEsol": 1.35, "LDA": 1.29, "RPBE": 1.44, "TASK": 2.0}], "agreement": {"margin": 0.05, "all methods": {"on_each_member's_sign": {"agree": 5, "disagree": 0}, "on_each_pair's_order": {"agree": 10, "disagree": 0}}, "PBEsol against r²SCAN+rVV10": {"on_each_member's_sign": {"agree": 5, "disagree": 0}, "on_each_pair's_order": {"agree": 10, "disagree": 0}, "mean_difference": -0.196, "mean_absolute_difference_as_percent_of_the_mean_size": 15.6, "mean_absolute_difference_in_changes_between_members_as_percent_of_their_mean_size": 18.5}, "LDA against r²SCAN+rVV10": {"on_each_member's_sign": {"agree": 5, "disagree": 0}, "on_each_pair's_order": {"agree": 10, "disagree": 0}, "mean_difference": -0.258, "mean_absolute_difference_as_percent_of_the_mean_size": 20.5, "mean_absolute_difference_in_changes_between_members_as_percent_of_their_mean_size": 23.0}, "RPBE against r²SCAN+rVV10": {"on_each_member's_sign": {"agree": 5, "disagree": 0}, "on_each_pair's_order": {"agree": 10, "disagree": 0}, "mean_difference": -0.094, "mean_absolute_difference_as_percent_of_the_mean_size": 7.5, "mean_absolute_difference_in_changes_between_members_as_percent_of_their_mean_size": 14.1}, "TASK against r²SCAN+rVV10": {"on_each_member's_sign": {"agree": 5, "disagree": 0}, "on_each_pair's_order": {"agree": 10, "disagree": 0}, "mean_difference": 0.406, "mean_absolute_difference_as_percent_of_the_mean_size": 32.3, "mean_absolute_difference_in_changes_between_members_as_percent_of_their_mean_size": 16.3}}}, {"quantity": "the upward polarisation in the film's middle, as a share of the bulk's at the same strain, after relaxing from the upward state", "methods_and_checks": ["Each is a shorted, periodic stack at 0 K, relaxed in r²SCAN+rVV10 in VASP from one domain, with interfaces that the learned potential PET-MAD proposed. The other methods are single points on that structure. The electrodes are strained onto the film, by amounts and in cells that can differ between members. An alloy is one ordered arrangement. A stack with an electrode of pure Fe, Co or Ni has collinear spin, and any other has no spin, even if it's magnetic. The barriers' changes on switching also miss our mark. Eight are a mean of 0.7 eV (130%) from measured ones, which is worse than guessing no change. SrRuO₃'s screening length on BaTiO₃ is 2.1 and 3.4 times two measured ones. An electrode twice as thick moved two stacks' changes by 0.05 eV (14 and 10%). Faces of nearly the same energy can have very different barriers, and the search can miss a lower one. Between HfO₂, Hf₀.₅Zr₀.₅O₂ and ZrO₂ on one electrode, beyond the usual shift between those films, 30% of the barriers differed by over 0.25 eV (14% of their mean), and the worst by 2.5 eV, which can reverse the change on switching. So such a difference may come from the face that was found, and not from the film or electrode."], "members": [{"member": "1 O removed for each outermost cation", "note": "The film is reconstructed at the face that the polarisation points towards, which can move a barrier by several tenths of an eV. It has doubts on spin and a barrier that electrons in the film probably pin.", "r²SCAN+rVV10": 0.87}, {"member": "1/2 O removed for each outermost cation", "note": "The film is reconstructed at the face that the polarisation points towards, which can move a barrier by several tenths of an eV. It has doubts on spin and a barrier that electrons in the film probably pin.", "r²SCAN+rVV10": 0.88}, {"member": "no change", "r²SCAN+rVV10": 1.01}, {"member": "1/2 O added for each outermost cation", "note": "The film is reconstructed at the face that the polarisation points towards, which can move a barrier by several tenths of an eV.", "r²SCAN+rVV10": 0.95}, {"member": "1 O added for each outermost cation", "r²SCAN+rVV10": 0.95}]}, {"quantity": "the downward polarisation in the film's middle, as a share of the bulk's at the same strain, after relaxing from the downward state", "methods_and_checks": ["Each is a shorted, periodic stack at 0 K, relaxed in r²SCAN+rVV10 in VASP from one domain, with interfaces that the learned potential PET-MAD proposed. The other methods are single points on that structure. The electrodes are strained onto the film, by amounts and in cells that can differ between members. An alloy is one ordered arrangement. A stack with an electrode of pure Fe, Co or Ni has collinear spin, and any other has no spin, even if it's magnetic. The barriers' changes on switching also miss our mark. Eight are a mean of 0.7 eV (130%) from measured ones, which is worse than guessing no change. SrRuO₃'s screening length on BaTiO₃ is 2.1 and 3.4 times two measured ones. An electrode twice as thick moved two stacks' changes by 0.05 eV (14 and 10%). Faces of nearly the same energy can have very different barriers, and the search can miss a lower one. Between HfO₂, Hf₀.₅Zr₀.₅O₂ and ZrO₂ on one electrode, beyond the usual shift between those films, 30% of the barriers differed by over 0.25 eV (14% of their mean), and the worst by 2.5 eV, which can reverse the change on switching. So such a difference may come from the face that was found, and not from the film or electrode."], "members": [{"member": "1 O removed for each outermost cation", "note": "The film is reconstructed at the face that the polarisation points towards, which can move a barrier by several tenths of an eV. It has doubts on spin and a barrier that electrons in the film probably pin.", "r²SCAN+rVV10": 0.97}, {"member": "1/2 O removed for each outermost cation", "note": "The film is reconstructed at the face that the polarisation points towards, which can move a barrier by several tenths of an eV. It has doubts on spin and a barrier that electrons in the film probably pin.", "r²SCAN+rVV10": 0.99}, {"member": "1/2 O added for each outermost cation", "note": "The film is reconstructed at the face that the polarisation points towards, which can move a barrier by several tenths of an eV.", "r²SCAN+rVV10": 1.04}, {"member": "1 O added for each outermost cation", "r²SCAN+rVV10": 0.95}]}, {"quantity": "the top electrode's electron barrier with the polarisation pointing away from it, less that with it pointing towards it, in eV", "methods_and_checks": ["Each is a shorted, periodic stack at 0 K, relaxed in r²SCAN+rVV10 in VASP from one domain, with interfaces that the learned potential PET-MAD proposed. The other methods are single points on that structure. The electrodes are strained onto the film, by amounts and in cells that can differ between members. An alloy is one ordered arrangement. A stack with an electrode of pure Fe, Co or Ni has collinear spin, and any other has no spin, even if it's magnetic. A barrier is the distance from the Fermi level to the film's band edge, extrapolated to its outermost cations along the straight line of the electrostatic potential at its middle's atoms, whose slope is the field. In a polar (001) fluorite that line is fitted with a tail from each face, which falls to 31% a plane, so its field is the one that the middle would have without the faces' distortions. A cubic electrode on a perovskite starts from one registry in both polarities, and otherwise each polarity has its own lowest interfaces. A change in their bonding can outweigh the imperfect screening, and reverse the sign. The barriers' changes on switching also miss our mark. Eight are a mean of 0.7 eV (130%) from measured ones, which is worse than guessing no change. SrRuO₃'s screening length on BaTiO₃ is 2.1 and 3.4 times two measured ones. An electrode twice as thick moved two stacks' changes by 0.05 eV (14 and 10%). Faces of nearly the same energy can have very different barriers, and the search can miss a lower one. Between HfO₂, Hf₀.₅Zr₀.₅O₂ and ZrO₂ on one electrode, beyond the usual shift between those films, 30% of the barriers differed by over 0.25 eV (14% of their mean), and the worst by 2.5 eV, which can reverse the change on switching. So such a difference may come from the face that was found, and not from the film or electrode."], "members": [{"member": "1 O removed for each outermost cation", "note": "The film is reconstructed at the face that the polarisation points towards, which can move a barrier by several tenths of an eV. It has doubts on spin and a barrier that electrons in the film probably pin.", "r²SCAN+rVV10": 1.06, "PBEsol": 0.8, "LDA": 0.74, "RPBE": 0.92, "TASK": 1.4}, {"member": "1/2 O removed for each outermost cation", "note": "The film is reconstructed at the face that the polarisation points towards, which can move a barrier by several tenths of an eV. It has doubts on spin and a barrier that electrons in the film probably pin.", "r²SCAN+rVV10": 0.9, "PBEsol": 0.68, "LDA": 0.62, "RPBE": 0.8, "TASK": 1.27}, {"member": "no change", "r²SCAN+rVV10": -0.12, "PBEsol": -0.14, "LDA": -0.14, "RPBE": -0.13, "TASK": -0.11}, {"member": "1/2 O added for each outermost cation", "note": "The film is reconstructed at the face that the polarisation points towards, which can move a barrier by several tenths of an eV.", "r²SCAN+rVV10": 0.11, "PBEsol": 0.05, "LDA": 0.05, "RPBE": 0.08, "TASK": 0.2}, {"member": "1 O added for each outermost cation", "r²SCAN+rVV10": 0.72, "PBEsol": 0.61, "LDA": 0.59, "RPBE": 0.63, "TASK": 0.89}], "agreement": {"margin": 0.05, "all methods": {"on_each_member's_sign": {"agree": 4, "disagree": 0, "too_close_to_tell": 1}, "on_each_pair's_order": {"agree": 9, "disagree": 0, "too_close_to_tell": 1}}, "PBEsol against r²SCAN+rVV10": {"on_each_member's_sign": {"agree": 4, "disagree": 0, "too_close_to_tell": 1}, "on_each_pair's_order": {"agree": 10, "disagree": 0}, "mean_difference": -0.134, "mean_absolute_difference_as_percent_of_the_mean_size": 23.0, "mean_absolute_difference_in_changes_between_members_as_percent_of_their_mean_size": 20.3}, "LDA against r²SCAN+rVV10": {"on_each_member's_sign": {"agree": 4, "disagree": 0, "too_close_to_tell": 1}, "on_each_pair's_order": {"agree": 9, "disagree": 0, "too_close_to_tell": 1}, "mean_difference": -0.162, "mean_absolute_difference_as_percent_of_the_mean_size": 27.8, "mean_absolute_difference_in_changes_between_members_as_percent_of_their_mean_size": 26.0}, "RPBE against r²SCAN+rVV10": {"on_each_member's_sign": {"agree": 5, "disagree": 0}, "on_each_pair's_order": {"agree": 10, "disagree": 0}, "mean_difference": -0.074, "mean_absolute_difference_as_percent_of_the_mean_size": 12.7, "mean_absolute_difference_in_changes_between_members_as_percent_of_their_mean_size": 10.5}, "TASK against r²SCAN+rVV10": {"on_each_member's_sign": {"agree": 5, "disagree": 0}, "on_each_pair's_order": {"agree": 10, "disagree": 0}, "mean_difference": 0.196, "mean_absolute_difference_as_percent_of_the_mean_size": 33.7, "mean_absolute_difference_in_changes_between_members_as_percent_of_their_mean_size": 30.8}}}, {"quantity": "the top electrode's effective screening length, in Å", "methods_and_checks": ["Each is a shorted, periodic stack at 0 K, relaxed in r²SCAN+rVV10 in VASP from one domain, with interfaces that the learned potential PET-MAD proposed. The other methods are single points on that structure. The electrodes are strained onto the film, by amounts and in cells that can differ between members. An alloy is one ordered arrangement. A stack with an electrode of pure Fe, Co or Ni has collinear spin, and any other has no spin, even if it's magnetic. A barrier is the distance from the Fermi level to the film's band edge, extrapolated to its outermost cations along the straight line of the electrostatic potential at its middle's atoms, whose slope is the field. In a polar (001) fluorite that line is fitted with a tail from each face, which falls to 31% a plane, so its field is the one that the middle would have without the faces' distortions. The effective screening length is ε₀ times the barrier's change on switching, over the displacement field's. A cubic electrode on a perovskite starts from one registry in both polarities, and otherwise each polarity has its own lowest interfaces. A change in their bonding can outweigh the imperfect screening, and reverse the sign. The barriers' changes on switching also miss our mark. Eight are a mean of 0.7 eV (130%) from measured ones, which is worse than guessing no change. SrRuO₃'s screening length on BaTiO₃ is 2.1 and 3.4 times two measured ones. An electrode twice as thick moved two stacks' changes by 0.05 eV (14 and 10%). Faces of nearly the same energy can have very different barriers, and the search can miss a lower one. Between HfO₂, Hf₀.₅Zr₀.₅O₂ and ZrO₂ on one electrode, beyond the usual shift between those films, 30% of the barriers differed by over 0.25 eV (14% of their mean), and the worst by 2.5 eV, which can reverse the change on switching. So such a difference may come from the face that was found, and not from the film or electrode."], "members": [{"member": "1 O removed for each outermost cation", "note": "The film is reconstructed at the face that the polarisation points towards, which can move a barrier by several tenths of an eV. It has doubts on spin and a barrier that electrons in the film probably pin.", "r²SCAN+rVV10": 0.094}, {"member": "1/2 O removed for each outermost cation", "note": "The film is reconstructed at the face that the polarisation points towards, which can move a barrier by several tenths of an eV. It has doubts on spin and a barrier that electrons in the film probably pin.", "r²SCAN+rVV10": 0.079}, {"member": "no change", "r²SCAN+rVV10": -0.01}, {"member": "1/2 O added for each outermost cation", "note": "The film is reconstructed at the face that the polarisation points towards, which can move a barrier by several tenths of an eV.", "r²SCAN+rVV10": 0.009}, {"member": "1 O added for each outermost cation", "r²SCAN+rVV10": 0.062}]}, {"quantity": "the built-in voltage, as the top's electron barrier less the bottom's at no displacement field, in V", "methods_and_checks": ["Each is a shorted, periodic stack at 0 K, relaxed in r²SCAN+rVV10 in VASP from one domain, with interfaces that the learned potential PET-MAD proposed. The other methods are single points on that structure. The electrodes are strained onto the film, by amounts and in cells that can differ between members. An alloy is one ordered arrangement. A stack with an electrode of pure Fe, Co or Ni has collinear spin, and any other has no spin, even if it's magnetic. A barrier is the distance from the Fermi level to the film's band edge, extrapolated to its outermost cations along the straight line of the electrostatic potential at its middle's atoms, whose slope is the field. In a polar (001) fluorite that line is fitted with a tail from each face, which falls to 31% a plane, so its field is the one that the middle would have without the faces' distortions. The four built-in voltages that we checked against measurements were a mean of 1.3 V (about 190%) off, and two had the wrong sign. Faces of nearly the same energy can have very different barriers, and the search can miss a lower one. Between HfO₂, Hf₀.₅Zr₀.₅O₂ and ZrO₂ on one electrode, beyond the usual shift between those films, 30% of the barriers differed by over 0.25 eV (14% of their mean), and the worst by 2.5 eV, which can reverse the change on switching. So such a difference may come from the face that was found, and not from the film or electrode."], "members": [{"member": "1 O removed for each outermost cation", "note": "The film is reconstructed at the face that the polarisation points towards, which can move a barrier by several tenths of an eV. It has doubts on spin and a barrier that electrons in the film probably pin.", "r²SCAN+rVV10": -0.36, "PBEsol": -0.3, "LDA": -0.28, "RPBE": -0.34, "TASK": -0.5}, {"member": "1/2 O removed for each outermost cation", "note": "The film is reconstructed at the face that the polarisation points towards, which can move a barrier by several tenths of an eV. It has doubts on spin and a barrier that electrons in the film probably pin.", "r²SCAN+rVV10": -0.36, "PBEsol": -0.3, "LDA": -0.28, "RPBE": -0.34, "TASK": -0.51}, {"member": "1/2 O added for each outermost cation", "note": "The film is reconstructed at the face that the polarisation points towards, which can move a barrier by several tenths of an eV.", "r²SCAN+rVV10": -0.28, "PBEsol": -0.21, "LDA": -0.21, "RPBE": -0.24, "TASK": -0.33}, {"member": "1 O added for each outermost cation", "r²SCAN+rVV10": -0.03, "PBEsol": 0.03, "LDA": 0.02, "RPBE": 0.0, "TASK": -0.03}], "agreement": {"margin": 0.05, "all methods": {"on_each_member's_sign": {"agree": 3, "disagree": 0, "too_close_to_tell": 1}, "on_each_pair's_order": {"agree": 5, "disagree": 0, "too_close_to_tell": 1}}, "PBEsol against r²SCAN+rVV10": {"on_each_member's_sign": {"agree": 3, "disagree": 0, "too_close_to_tell": 1}, "on_each_pair's_order": {"agree": 5, "disagree": 0, "too_close_to_tell": 1}, "mean_difference": 0.0625, "mean_absolute_difference_as_percent_of_the_mean_size": 24.3, "mean_absolute_difference_in_changes_between_members_as_percent_of_their_mean_size": 2.8}, "LDA against r²SCAN+rVV10": {"on_each_member's_sign": {"agree": 3, "disagree": 0, "too_close_to_tell": 1}, "on_each_pair's_order": {"agree": 5, "disagree": 0, "too_close_to_tell": 1}, "mean_difference": 0.07, "mean_absolute_difference_as_percent_of_the_mean_size": 27.2, "mean_absolute_difference_in_changes_between_members_as_percent_of_their_mean_size": 9.3}, "RPBE against r²SCAN+rVV10": {"on_each_member's_sign": {"agree": 3, "disagree": 0, "too_close_to_tell": 1}, "on_each_pair's_order": {"agree": 5, "disagree": 0, "too_close_to_tell": 1}, "mean_difference": 0.0275, "mean_absolute_difference_as_percent_of_the_mean_size": 10.7, "mean_absolute_difference_in_changes_between_members_as_percent_of_their_mean_size": 6.5}, "TASK against r²SCAN+rVV10": {"on_each_member's_sign": {"agree": 3, "disagree": 0, "too_close_to_tell": 1}, "on_each_pair's_order": {"agree": 5, "disagree": 0, "too_close_to_tell": 1}, "mean_difference": -0.085, "mean_absolute_difference_as_percent_of_the_mean_size": 33.0, "mean_absolute_difference_in_changes_between_members_as_percent_of_their_mean_size": 50.5}}}, {"quantity": "the energy polarised upwards less downwards, in J/m²", "methods_and_checks": ["Each is a shorted, periodic stack at 0 K, relaxed in r²SCAN+rVV10 in VASP from one domain, with interfaces that the learned potential PET-MAD proposed. The other methods are single points on that structure. The electrodes are strained onto the film, by amounts and in cells that can differ between members. An alloy is one ordered arrangement. A stack with an electrode of pure Fe, Co or Ni has collinear spin, and any other has no spin, even if it's magnetic. These energies have no measured values to be checked against. Faces of nearly the same energy can have very different barriers, and the search can miss a lower one. Between HfO₂, Hf₀.₅Zr₀.₅O₂ and ZrO₂ on one electrode, beyond the usual shift between those films, 30% of the barriers differed by over 0.25 eV (14% of their mean), and the worst by 2.5 eV, which can reverse the change on switching. So such a difference may come from the face that was found, and not from the film or electrode."], "members": [{"member": "1 O removed for each outermost cation", "note": "The film is reconstructed at the face that the polarisation points towards, which can move a barrier by several tenths of an eV. It has doubts on spin and a barrier that electrons in the film probably pin.", "r²SCAN+rVV10": -0.11, "PBEsol": -0.11, "LDA": -0.18, "RPBE": 0.02}, {"member": "1/2 O removed for each outermost cation", "note": "The film is reconstructed at the face that the polarisation points towards, which can move a barrier by several tenths of an eV. It has doubts on spin and a barrier that electrons in the film probably pin.", "r²SCAN+rVV10": -0.06, "PBEsol": -0.11, "LDA": -0.19, "RPBE": 0.01}, {"member": "1/2 O added for each outermost cation", "note": "The film is reconstructed at the face that the polarisation points towards, which can move a barrier by several tenths of an eV.", "r²SCAN+rVV10": 0.06, "PBEsol": 0.0, "LDA": -0.06, "RPBE": 0.11}, {"member": "1 O added for each outermost cation", "r²SCAN+rVV10": -0.36, "PBEsol": -0.44, "LDA": -0.49, "RPBE": -0.39}], "agreement": {"margin": 0.03, "all methods": {"on_each_member's_sign": {"agree": 1, "disagree": 1, "too_close_to_tell": 2}, "on_each_pair's_order": {"agree": 5, "disagree": 0, "too_close_to_tell": 1}}, "PBEsol against r²SCAN+rVV10": {"on_each_member's_sign": {"agree": 3, "disagree": 0, "too_close_to_tell": 1}, "on_each_pair's_order": {"agree": 5, "disagree": 0, "too_close_to_tell": 1}, "mean_difference": -0.0475, "mean_absolute_difference_as_percent_of_the_mean_size": 32.2, "mean_absolute_difference_in_changes_between_members_as_percent_of_their_mean_size": 19.1}, "LDA against r²SCAN+rVV10": {"on_each_member's_sign": {"agree": 3, "disagree": 1}, "on_each_pair's_order": {"agree": 5, "disagree": 0, "too_close_to_tell": 1}, "mean_difference": -0.113, "mean_absolute_difference_as_percent_of_the_mean_size": 76.3, "mean_absolute_difference_in_changes_between_members_as_percent_of_their_mean_size": 14.5}, "RPBE against r²SCAN+rVV10": {"on_each_member's_sign": {"agree": 2, "disagree": 0, "too_close_to_tell": 2}, "on_each_pair's_order": {"agree": 5, "disagree": 0, "too_close_to_tell": 1}, "mean_difference": 0.055, "mean_absolute_difference_as_percent_of_the_mean_size": 47.5, "mean_absolute_difference_in_changes_between_members_as_percent_of_their_mean_size": 38.2}}}, {"quantity": "the energy of the change, with the film polarised upwards, in eV for each atom or OH added, removed or replaced, against the gases' molecules", "methods_and_checks": ["Each is a shorted, periodic stack at 0 K, relaxed in r²SCAN+rVV10 in VASP from one domain, with interfaces that the learned potential PET-MAD proposed. The other methods are single points on that structure. The electrodes are strained onto the film, by amounts and in cells that can differ between members. An alloy is one ordered arrangement. A stack with an electrode of pure Fe, Co or Ni has collinear spin, and any other has no spin, even if it's magnetic. These energies have no measured values to be checked against. Faces of nearly the same energy can have very different barriers, and the search can miss a lower one. Between HfO₂, Hf₀.₅Zr₀.₅O₂ and ZrO₂ on one electrode, beyond the usual shift between those films, 30% of the barriers differed by over 0.25 eV (14% of their mean), and the worst by 2.5 eV, which can reverse the change on switching. So such a difference may come from the face that was found, and not from the film or electrode."], "members": [{"member": "1 O removed for each outermost cation", "note": "The film is reconstructed at the face that the polarisation points towards, which can move a barrier by several tenths of an eV. It has doubts on spin and a barrier that electrons in the film probably pin.", "r²SCAN+rVV10": 5.68, "PBEsol": 5.28, "LDA": 5.76, "RPBE": 4.78}, {"member": "1/2 O removed for each outermost cation", "note": "The film is reconstructed at the face that the polarisation points towards, which can move a barrier by several tenths of an eV. It has doubts on spin and a barrier that electrons in the film probably pin.", "r²SCAN+rVV10": 5.71, "PBEsol": 5.23, "LDA": 5.63, "RPBE": 4.85}, {"member": "1/2 O added for each outermost cation", "note": "The film is reconstructed at the face that the polarisation points towards, which can move a barrier by several tenths of an eV.", "r²SCAN+rVV10": -5.71, "PBEsol": -5.42, "LDA": -6.03, "RPBE": -4.67}, {"member": "1 O added for each outermost cation", "r²SCAN+rVV10": -5.57, "PBEsol": -5.16, "LDA": -5.69, "RPBE": -4.55}], "agreement": {"margin": 0.05, "all methods": {"on_each_member's_sign": {"agree": 4, "disagree": 0}, "on_each_pair's_order": {"agree": 5, "disagree": 1}}, "PBEsol against r²SCAN+rVV10": {"on_each_member's_sign": {"agree": 4, "disagree": 0}, "on_each_pair's_order": {"agree": 5, "disagree": 0, "too_close_to_tell": 1}, "mean_difference": -0.045, "mean_absolute_difference_as_percent_of_the_mean_size": 7.0, "mean_absolute_difference_in_changes_between_members_as_percent_of_their_mean_size": 7.4}, "LDA against r²SCAN+rVV10": {"on_each_member's_sign": {"agree": 4, "disagree": 0}, "on_each_pair's_order": {"agree": 5, "disagree": 0, "too_close_to_tell": 1}, "mean_difference": -0.11, "mean_absolute_difference_as_percent_of_the_mean_size": 2.6, "mean_absolute_difference_in_changes_between_members_as_percent_of_their_mean_size": 2.7}, "RPBE against r²SCAN+rVV10": {"on_each_member's_sign": {"agree": 4, "disagree": 0}, "on_each_pair's_order": {"agree": 5, "disagree": 0, "too_close_to_tell": 1}, "mean_difference": 0.075, "mean_absolute_difference_as_percent_of_the_mean_size": 16.9, "mean_absolute_difference_in_changes_between_members_as_percent_of_their_mean_size": 16.9}}}, {"quantity": "the energy of the change, with the film polarised downwards, in eV for each atom or OH added, removed or replaced, against the gases' molecules", "methods_and_checks": ["Each is a shorted, periodic stack at 0 K, relaxed in r²SCAN+rVV10 in VASP from one domain, with interfaces that the learned potential PET-MAD proposed. The other methods are single points on that structure. The electrodes are strained onto the film, by amounts and in cells that can differ between members. An alloy is one ordered arrangement. A stack with an electrode of pure Fe, Co or Ni has collinear spin, and any other has no spin, even if it's magnetic. These energies have no measured values to be checked against. Faces of nearly the same energy can have very different barriers, and the search can miss a lower one. Between HfO₂, Hf₀.₅Zr₀.₅O₂ and ZrO₂ on one electrode, beyond the usual shift between those films, 30% of the barriers differed by over 0.25 eV (14% of their mean), and the worst by 2.5 eV, which can reverse the change on switching. So such a difference may come from the face that was found, and not from the film or electrode."], "members": [{"member": "1 O removed for each outermost cation", "note": "The film is reconstructed at the face that the polarisation points towards, which can move a barrier by several tenths of an eV. It has doubts on spin and a barrier that electrons in the film probably pin.", "r²SCAN+rVV10": 5.77, "PBEsol": 5.37, "LDA": 5.9, "RPBE": 4.76}, {"member": "1/2 O removed for each outermost cation", "note": "The film is reconstructed at the face that the polarisation points towards, which can move a barrier by several tenths of an eV. It has doubts on spin and a barrier that electrons in the film probably pin.", "r²SCAN+rVV10": 5.82, "PBEsol": 5.41, "LDA": 5.94, "RPBE": 4.83}, {"member": "1/2 O added for each outermost cation", "note": "The film is reconstructed at the face that the polarisation points towards, which can move a barrier by several tenths of an eV.", "r²SCAN+rVV10": -5.82, "PBEsol": -5.42, "LDA": -5.93, "RPBE": -4.86}, {"member": "1 O added for each outermost cation", "r²SCAN+rVV10": -5.27, "PBEsol": -4.81, "LDA": -5.29, "RPBE": -4.23}], "agreement": {"margin": 0.05, "all methods": {"on_each_member's_sign": {"agree": 4, "disagree": 0}, "on_each_pair's_order": {"agree": 5, "disagree": 0, "too_close_to_tell": 1}}, "PBEsol against r²SCAN+rVV10": {"on_each_member's_sign": {"agree": 4, "disagree": 0}, "on_each_pair's_order": {"agree": 5, "disagree": 0, "too_close_to_tell": 1}, "mean_difference": 0.0125, "mean_absolute_difference_as_percent_of_the_mean_size": 7.4, "mean_absolute_difference_in_changes_between_members_as_percent_of_their_mean_size": 7.4}, "LDA against r²SCAN+rVV10": {"on_each_member's_sign": {"agree": 4, "disagree": 0}, "on_each_pair's_order": {"agree": 5, "disagree": 0, "too_close_to_tell": 1}, "mean_difference": 0.03, "mean_absolute_difference_as_percent_of_the_mean_size": 1.7, "mean_absolute_difference_in_changes_between_members_as_percent_of_their_mean_size": 1.9}, "RPBE against r²SCAN+rVV10": {"on_each_member's_sign": {"agree": 4, "disagree": 0}, "on_each_pair's_order": {"agree": 5, "disagree": 0, "too_close_to_tell": 1}, "mean_difference": 0.0, "mean_absolute_difference_as_percent_of_the_mean_size": 17.6, "mean_absolute_difference_in_changes_between_members_as_percent_of_their_mean_size": 17.6}}}]}